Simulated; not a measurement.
{"formula": "Sc6CuAl3", "space_group": "P2_1/m", "property": "orbital make-up of the electronic states", "method": {"name": "r²SCAN, with Löwdin's projections of the states", "program": "our DFT code", "known_error": "In our tests on 61 crystals, our DFT code and VASP agreed within 0.05 eV on a centre and 1 point on a share nine times in ten, but another choice of orbitals often changes a share by 10 to 60% of itself, and typically moves a centre by 0.1 eV, or by 0.3 for an early metal's d and 0.7 for a metal's p."}, "notes": ["Our DFT code projects the states on free atoms' orbitals, made orthogonal by Löwdin's method, and our own script averages over energy, so counts and shares are approximate.", "A shell's centre is the mean energy of the middle 80% of its filled states, over all its element's atoms, and its marks are the means around their 10% and 90% points. Its count includes its share of the bonds, so a formally empty shell has one too.", "Energies are from the Fermi level, and states are counted down to −12 eV, or −17 for Sc 3d and Al 3p. A shell may have gaps between its marks, so its centre is a mean and needn't be a level. Weight in a distant band can pull a mark far out, and the centre too.", "Densities of states are of both spins, and are converged to about 5%, except beside narrow peaks and in dips. Those at the Fermi level are averaged over about 0.1 eV, so beside a steep edge they take in its tail.", "The rest of the states lies in shells that aren't named, such as most elements' outer s, or in no orbital, as between the atoms. Most metals' empty p shells aren't projected on, so their neighbours' counts and shares take in part of that weight.", "The d shell of Sc is wide enough to take in part of the neighbours' states, so its weight in the filled states and at the Fermi level can be too high."], "caution": "The crystal's structure or ground state is in some doubt; see the notes after the results.", "structure": {"cell": {"a": 8.289, "b": 4.818, "c": 10.614, "beta": 109.53}, "sites": [["Sc", "2e", 0.0365, 0.25, 0.4194], ["Sc", "2e", 0.264, 0.25, 0.0045], ["Sc", "2e", 0.361, 0.25, 0.3353], ["Sc", "2e", 0.3987, 0.25, 0.6334], ["Sc", "2e", 0.6533, 0.25, 0.1893], ["Sc", "2e", 0.8292, 0.25, 0.8374], ["Cu", "2e", 0.5404, 0.25, 0.8961], ["Al", "2e", 0.1048, 0.25, 0.7196], ["Al", "2e", 0.73, 0.25, 0.5313], ["Al", "2e", 0.9746, 0.25, 0.1277]], "relaxed_in": "r²SCAN", "starting_structure": "a calculated one from the Alexandria database"}, "values": {"filled_shells": {"Sc 3d": {"electrons_per_atom": 1.9, "centre_eV": -1.41, "lower_mark_eV": -3.9, "upper_mark_eV": -0.2}, "Cu 3d": {"electrons_per_atom": 9.7, "centre_eV": -3.28, "lower_mark_eV": -3.5, "upper_mark_eV": -2.8}, "Al 3p": {"electrons_per_atom": 2.6, "centre_eV": -2.24, "lower_mark_eV": -5.0, "upper_mark_eV": -0.7}}, "states_at_the_fermi_level_per_eV_per_atom": 0.74, "mean_states_per_eV_per_atom_in_ranges_from_the_fermi_level": {"−1.5 to 0 eV": 0.74, "−0.3 to 0 eV": 0.77, "0 to 0.3 eV": 0.83, "0 to 1.5 eV": 0.94}, "shares_at_the_fermi_level_percent": {"Sc 3d": 76, "Al 3p": 12, "Cu 3d": 2, "the rest": 11}, "states_at_the_fermi_level_per_eV_per_atom_of_its_element": {"Sc 3d": 0.93, "Cu 3d": 0.14, "Al 3p": 0.28}}, "ground_state": {"method": "r²SCAN", "program": "our DFT code", "energy_above_hull_meV_per_atom": 51, "magnetic_order": "ferromagnetic", "kind_of_order_is_decided_in_this_method": false}, "notes_on_the_results": {"notes": ["Within 1.5 eV of the Fermi level the density of states, per eV and atom and averaged over about 0.1 eV, is highest (1.35) at the upper end of that range. Within 1.5 eV of the Fermi level it is lowest (0.51) at −0.75 eV.", "The remaining notes are on the crystal's structure and ground state.", "The magnetic order is undecided, since the lowest states are too close to rank with confidence. DFT often gives a metal weak moments that the real one lacks, so this one's may not be real."]}, "run_times": {"this_property": ["Our DFT code, r²SCAN single point with density of states (20 atoms, 160 k-points, 882-point k-mesh for the density of states, spin-polarised): 2.8 min on 16 vCPUs (AMD EPYC)."]}}